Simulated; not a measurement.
{"formula": "Tl2BrF3", "space_group": "C2/m", "property": "refractive index and optical absorption", "method": {"name": "r²SCAN+rVV10 by independent particles, moved to HSE06's gap, without excitons, local fields, phonons or spin–orbit coupling", "program": "dft", "known_error": "In our tests on 54 crystals with direct gaps over 1.2 eV, it missed the refractive index measured below the gap by 3% on average, while Abbe numbers were about a quarter too high, and absorption near the edge was often only half the measured."}, "notes": ["Local fields would lower the index and the absorption most for light polarised perpendicular to its layers. In our tests on four layered semiconductors, that index less the one within the layers was 0.2 to 0.6 too high, so a large birefringence may be half the real one, and a small one many times too small or of the wrong sign. If p, d or f levels of Tl form a band edge, spin–orbit coupling mixes them, which can shrink the spread between polarisations.", "The onsets share the error of HSE06's gap. In our tests on 150 semiconductors to which it gave 1 to 4 eV, HSE06 missed the measured gap by 0.3 eV on average, and was up to about 1 eV too narrow in ionic ones.", "Coordinates of k are in the reciprocal axes of the conventional cell.", "The remaining notes are on the crystal's structure and ground state.", "The gap of a halide in r²SCAN+rVV10 is typically 25 to 35% too narrow, by our tests."], "caution": "Some of these results are doubtful; see the notes after them.", "values": {"refractive_index_at_long_wavelengths": 1.91, "electronic_permittivity": 3.64, "refractive_index_at_589_nm": 1.99, "refractive_index_at_589_nm_by_polarisation": {"perpendicular to the bc plane": 1.88, "along b": 1.89, "along c": 2.19}, "birefringence_at_long_wavelengths": 0.257, "birefringence_at_589_nm": 0.313, "abbe_number": 11, "onset_of_direct_absorption_at_1_per_μm_eV": 2.84, "onset_above_band_gap_eV": 0.16, "onset_of_direct_absorption_at_10_per_μm_eV": 3.56, "direct_absorption_at_589_nm_per_μm": 0, "efficiency_of_an_ideal_solar_cell_0.5_μm_thick_by_direct_absorption_percent": 6.0}, "structure": {"cell": {"a": 16.909, "b": 4.37, "c": 8.083, "beta": 120.25}, "sites": [["Tl", "4i", 0.1199, 0, 0.1951], ["Tl", "4i", 0.3831, 0, 0.1863], ["Br", "4i", 0.1689, 0, 0.5484], ["F", "4i", 0.0265, 0, 0.8719], ["F", "4i", 0.2073, 0, 0.0737], ["F", "4i", 0.3947, 0, 0.8667]], "relaxed_in": "r²SCAN+rVV10", "starting_structure": "a calculated one from the Alexandria database"}, "ground_state": {"method": "r²SCAN+rVV10", "program": "dft", "energy_above_hull_meV_per_atom": 7, "magnetic_order": "none"}, "notes_on_the_results": {"notes": ["Every transition is moved up by 0.73 eV, which makes the least direct gap 2.83 eV, as in HSE06. The band gap in HSE06 is 2.67 eV, and without phonons nothing is absorbed between the two.", "The transition across r²SCAN+rVV10's least direct gap, at the zone-boundary point k = (1, 0, −0.5), is allowed: its Kane energy 2|p|²/m is 1.28 eV, as a mean over polarisations.", "Some polarisation reaches 1 per μm at 2.83 eV, and at 3.15 eV all of them do, a spread of 0.32 eV. The first polarisation lies at 29° from a and the last along b, 90° apart.", "Up to 10 eV, the mean ε₂, smoothed by 0.1 eV, has peaks of 1.8 at 4.1 eV, 2.5 at 5.5 eV and 4.7 at 7.6 eV.", "Sunlight (AM1.5G) offers 4.3 mA/cm² above the band gap of 2.67 eV, of which a film 500 nm thick on a mirror, with no reflection at its front, absorbs 2.8 by direct transitions. With only the radiative loss of a perfect absorber with that gap, a film's efficiency would be 6.0%.", "Spin–orbit coupling, which is left out, narrows the least direct gap by 0.05 eV, and may move the onsets by as much."]}, "run_times": {"this_property": ["HSE06 single point with band energies (12 atoms, 48 k-points, bands at 5 k-points): 22 s on 16 vCPUs (AMD EPYC).", "r²SCAN+rVV10 single point with independent-particle optics (12 atoms, 64 k-points, 32-point k-mesh for the optics, 104 bands, k·p interpolation between the k-points): 30 s on 4 vCPUs (AMD EPYC).", "r²SCAN+rVV10 single point with independent-particle optics (12 atoms, 64 k-points, 1 k-point for the optics, 21 empty bands): 21 s on 4 vCPUs (AMD EPYC).", "Together these used 9.3 vCPU-minutes."]}}